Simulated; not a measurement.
{"formula": "LiBa2Cu3O6", "space_group": "Fmmm", "property": "surface energy and band edges", "of": {"face": "(0 0 1)", "termination": "half a plane of Ba, with 2 O at 0.80 Å beneath it as cut"}, "method": {"name": "r²SCAN on a slab, with HSE06 for the band edges that are marked so", "program": "dft", "known_error": "Magnets with a gap are untested, and on ten faces of other crystals ionisation energies were on average 0.8 eV too low in r²SCAN and 0.4 eV off in HSE06, and up to 1.7 and 1.1 too low."}, "notes": ["The slab was started in the crystal's magnetic order, and no other was tried at the face.", "The band edges are the crystal's own, and leave out the face's states in the gap.", "The moments are sizes, for each element's outermost atoms, however deep those lie. Each is within a sphere whose radius is about 0.4 of its atom's shortest bond, so a change in that bond at the face changes the value by that alone.", "The cut leaves half of one plane on each side, and a face that ends in a whole plane can have very different values.", "The cut breaks 16.9 Ba–O (2.71 to 2.74 Å) and 8.5 Li–O (2.37 Å) bonds per nm², for the two new faces together.", "The slab's atoms weren't shaken in DFT, so any distortion that orders the orbitals at the face may have been missed. In our tests with a U on six faces whose ions have a choice of orbitals, shaking lowered two surface energies, by 12 and 23%.", "The slab is bare and stoichiometric. A learned potential (PET-OMat) chose its cut and starting positions, from which r²SCAN relaxed it, with its middle held. A reconstruction may have been missed.", "The remaining notes are on the crystal's structure and ground state.", "r²SCAN can choose the wrong magnetic order, or give one to a crystal that really has none."], "caution": "Some of these results are doubtful; see the notes after them.", "values": {"surface_energy_J_per_m2": 0.85, "ionisation_energy_eV": 2.28, "electron_affinity_eV": 1.79, "ionisation_energy_hse06_eV": 2.83, "electron_affinity_hse06_eV": 0.79, "gap_at_face_eV": 0.16, "filled_surface_states_above_valence_top_eV": 0.13, "empty_surface_states_below_conduction_bottom_eV": 0.2, "tensile_surface_stress_averaged_over_directions_N_per_m": -0.1, "outer_atoms_move_out_from_slab_middle_A": {"Ba": -0.22}, "moment_within_spheres_of_topmost_atoms_μB": {"Cu": {"least": 0.09, "greatest": 0.57}}, "their_moment_within_spheres_in_the_crystal_μB": {"Cu": 0.59}}, "structure": {"cell": {"a": 8.256, "b": 11.451, "c": 13.998}, "sites": [["Li", "8i", 0, 0, 0.1662], ["Ba", "8f", 0.25, 0.25, 0.25], ["Ba", "8h", 0, 0.2696, 0], ["Cu", "8g", 0.1802, 0, 0], ["Cu", "16n", 0.1565, 0, 0.347], ["O", "16m", 0, 0.114, 0.3074], ["O", "32p", 0.1902, 0.1091, 0.0954]], "relaxed_in": "r²SCAN", "starting_structure": "a measured one from the Crystallography Open Database", "slab": {"atoms": 144, "thickness_A": 21.0, "surface_cell": {"a": 8.26, "b": 11.45, "gamma": 90.0}}}, "ground_state": {"method": "r²SCAN", "program": "dft", "energy_above_hull_meV_per_atom": 0, "magnetic_order": "antiferromagnetic"}, "notes_on_the_results": {"notes": ["Those differ slightly, which adds to the error of any difference between the runs, and can by itself fail a check.", "HSE06 changes the step in potential across the face by 0.6 eV, far more than usual, so its band edges are less sure.", "Another cut of this face gives 0.99 J/m², as the mean of its two sides.", "Another cut of this face, which the learned potential puts about as low or lower, wasn't calculated to the end or failed a check.", "The remaining notes are on the crystal's structure and ground state.", "Without a U, the gap in r²SCAN of a compound with moments on an open d shell can be several times too narrow."]}, "run_times": {"this_property": ["The learned potential PET-OMat, first guess at the structure, which DFT may not use (48 atoms): 9 s on 4 vCPUs (Intel Xeon).", "The learned potential PET-OMat, screening and relaxations of candidate slabs, 6 runs: from 9 s (at most 96 atoms) to 17 min (at most 200 atoms, 7 faces) on 16 vCPUs, summing to 34 min.", "r²SCAN relaxation in a fixed cell, 12 runs (spin-polarised, cell with vacuum): from 2.1 min (96 atoms, 6 k-points, 6 steps) to 22 min (144 atoms, 15 k-points, 12 steps) on 16 vCPUs, summing to 99 min.", "r²SCAN single point, 20 runs (spin-polarised): from 50 s (48 atoms, 60 k-points) to 30 min (96 atoms, 35 k-points, cell with vacuum) on 16 vCPUs (AMD EPYC), summing to 2.6 h.", "r²SCAN single point with band energies, 5 runs (spin-polarised): from 18 s (48 atoms, 16 k-points, bands at 1 k-point) to 21 min (144 atoms, 28 k-points, bands at 17 k-points, cell with vacuum) on 16 vCPUs (AMD EPYC), summing to 45 min.", "HSE06 single point with band energies (48 atoms, 16 k-points, bands at 3 k-points, spin-polarised): 1.9 min on 32 vCPUs (AMD EPYC).", "HSE06 single point, 4 runs (96 atoms, spin-polarised, cell with vacuum): from 13 min (4 k-points) to 26 min (6 k-points) on 16 vCPUs (AMD EPYC), summing to 74 min.", "r²SCAN relaxation in a fixed cell (144 atoms, 20 k-points, spin-polarised, cell with vacuum, 7 steps): 2.8 h on 32 vCPUs (Intel Xeon).", "r²SCAN single point (144 atoms, 35 k-points, spin-polarised, cell with vacuum): 4.5 h on 32 vCPUs (Intel Xeon).", "r²SCAN single point (96 atoms, 6 k-points, spin-polarised, cell with vacuum): 14 min on 16 vCPUs (AMD EPYC).", "r²SCAN single point with band energies (144 atoms, 35 k-points, bands at 14 k-points, spin-polarised, cell with vacuum): 5.1 h on 32 vCPUs (Intel Xeon).", "Together these used 511 vCPU-hours.", "These runs were for 6 cuts of its faces together."]}}